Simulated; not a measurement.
{"formula": "Bi2Si2O7", "space_group": "C2/m", "property": "point defect", "of": {"defect": "interstitial O"}, "method": {"name": "r²SCAN supercell at one k-point, searched from several starting structures in PBEsol, corrected for its size, and set against HSE06's band edges", "program": "VASP 6.6.1, with our DFT code for the band edges and the permittivity, and pydefect 0.10.1 for the correction"}, "notes": ["Charges from +2 to −2 were calculated, in a supercell of 88 atoms whose images lie 10.8 Å apart. There, at one mean-value k-point, away from Γ, VASP relaxed 15 defect structures with PBEsol, and then, with r²SCAN, the best at each charge that the defect held. A relaxation stops, often at its first step in the second functional, once it is predicted to gain under 4 meV more in the first or 8 meV in the second, and that gain is counted. One that runs out of steps may have up to 50 meV left. The size correction (after Kumagai and Oba) uses a static permittivity of 11 to 26 by axis.", "The remaining notes are on the crystal's structure and ground state.", "With spin–orbit coupling a gap in r²SCAN is usually too narrow, so it needn't be nearer the real one than the gap without."], "caution": "Some of these results are doubtful; see the notes after them.", "values": {"host_band_gap_eV": 3.48, "stable_charges": [1, 0, -1, -2], "transition_levels": [{"charges": "+1/0", "above_valence_band_eV": 0.36, "below_conduction_band_eV": 3.12}, {"charges": "0/-1", "above_valence_band_eV": 1.26, "below_conduction_band_eV": 2.22}, {"charges": "-1/-2", "above_valence_band_eV": 1.27, "below_conduction_band_eV": 2.22}], "formation_energy_with_fermi_level_at_valence_band_top_eV": {"+2": 2.88, "+1": 1.91, "0": 2.27, "-1": 3.53, "-2": 4.8}, "formation_energy_with_fermi_level_in_mid_gap_eV": 1.32, "growth_for_these_energies": {"favours_the_defect": "most", "chemical_potentials_from_elements_at_0_K_eV": {"O": -1.1}, "in_equilibrium_with": ["the phases into which the crystal would decompose, in its place", "O₂ gas at 1000 K and 1 bar"]}, "opposite_growth": {"chemical_potentials_from_elements_at_0_K_eV": {"O": -2.37}, "in_equilibrium_with": ["the phases into which the crystal would decompose, in its place", "elemental Bi", "solid SiO₂ from the Materials Project", "solid Bi₄Si₃O₁₂ from the Materials Project"], "adds_to_formation_energy_eV": 1.27}, "unpaired_electrons": {"+1": 1, "0": 0, "-1": 1, "-2": 0}, "capture_of_a_carrier": {"charge_before": -1, "captures": "electron", "zero_phonon_line_eV": 2.22, "relaxation_energy_eV": 1.33, "mean_phonon_energy_meV": 50, "huang_rhys_factor": 26.5, "classical_barrier_to_nonradiative_capture_eV": 0.15, "emission_peak_if_radiative_eV": 0.89, "emission_width_at_300_K_eV": 0.7}}, "structure": {"cell": {"a": 7.093, "b": 9.271, "c": 4.714, "beta": 99.98}, "sites": [["Bi", "4g", 0, 0.306, 0], ["Si", "4i", 0.2185, 0, 0.4285], ["O", "2c", 0, 0, 0.5], ["O", "4i", 0.3692, 0, 0.7355], ["O", "8j", 0.2503, 0.1455, 0.251]], "relaxed_in": "r²SCAN", "starting_structure": "a calculated one, made by putting other elements into a structure from the Materials Project or the Crystallography Open Database and relaxing it with the learned potential PET-OMat"}, "ground_state": {"method": "r²SCAN", "program": "our DFT code", "energy_above_hull_meV_per_atom": 53, "magnetic_order": "none"}, "notes_on_the_results": {"notes": ["Aligned by the mean electrostatic potential, HSE06's valence-band top lies 0.52 eV below r²SCAN's, and its conduction-band bottom 0.23 eV above r²SCAN's, whose gap is 2.73 eV with the supercell's settings. These values leave out spin–orbit coupling, which narrows the ground state's gap by 0.46 eV. Unless it is said below, a deep level stays put while those edges move, so its depth changes by that edge's shift.", "At a charge of −2, it has 2 Bi at 2.07 Å. At a charge of −1, with one unpaired electron and 71% of the atoms' spin on one O, it has 2 Bi at 2.24 Å and 5 O at 2.37 to 2.68 Å. At a charge of 0, it has 1 O at 1.47 Å, and 2 O atoms have moved 0.8 Å away from it. At a charge of +1, with one unpaired electron, it has 1 O at 1.42 Å, and 2 O atoms have moved 0.8 Å away from it.", "These energies put the crystal 53 meV per atom above its competing phases of other formulas, so it is taken as level with them, which narrows the chemical potentials' range or fixes them. From its element at 0 K, whatever else that would form, it costs 1.10 eV less.", "At a charge of −1 the defect can capture an electron from the conduction-band bottom, which frees 2.22 eV. The atoms then move, by 5.0 amu^½ Å in mass-weighted distance, and give 1.33 eV to phonons, so the emission peaks at 0.89 eV. Of that relaxation, 0.41 eV is the correction for the cell's size, mostly for the ions' polarisation beyond it. The motion and its forces are only those within the cell. By the forces that set off that motion, the phonons' mean energy is 50 meV, and so the Huang–Rhys factor is 26. That makes the band 0.61 eV wide at half its height in the cold, and 0.70 eV at 300 K. The two states' parabolas cross 0.15 eV up, which is the classical barrier to capture without light. Any error in HSE06's gap passes into these energies. Stiff modes rule the phonons' mean energy, so the Huang–Rhys factor is a lower bound. The electron is taken from its band's edge, though by this method it first traps itself in this crystal, by 0.45 eV, which would lower the zero-phonon line by as much. In our tests in GaN, this method's emission peaks were 0.15 to 0.9 eV too low.", "O₂ is taken as no richer than at 1000 K and 1 bar, and all else is at 0 K. With the Fermi level less than 1.08 eV below the conduction-band bottom its energy is below zero, so it would form until it had pushed the Fermi level back. No growth is in equilibrium with so unstable a crystal. Its own atoms' chemical potentials are on average 0.05 eV higher than those that are used, and one element's may be many times that, which would shift the formation energies, but not the levels.", "At a charge of +2, where it isn't stable, the last carriers may be the band's own, which only so small a cell holds near the defect. The level (+1/0) lies inside r²SCAN's own valence band, and would leave the gap if it moved with that edge to HSE06's. The charge −1 is stable by only 0.01 eV, which is within this method's error, so it may not be stable at all. Each charge's spin was chosen at a k-point that splits degenerate levels, and in PBEsol unless another came close there, so a higher one may be the true one. Only its likeliest places were calculated, so a lower one may have been missed. Only the nearest neighbours are listed, so longer bonds may be left out. In such a compound of Bi, HSE06's gap may be too wide as well as too narrow, and the levels' depths err with it. The edges' error also passes into the formation energies of charged states, and of those with a shallow or localised carrier.", "The remaining notes are on the crystal's structure and ground state.", "Without spin–orbit coupling, a wide gap in r²SCAN of an oxide of Bi is typically within about 10% of the measured edge of absorption."], "on_the_method": {"known_error": "This sort of defect wasn't checked systematically, but donors' levels deeper than 0.1 eV were 0.4 eV from measured ones on average, and anion vacancies' 0.6 eV; formation energies were 0.5 eV off for Schottky and Frenkel pairs, nearly all in halides, and a like calculation of neutral oxygen vacancies was 0.8 eV off."}}, "run_times": {"this_property": ["Our DFT code, r²SCAN single point (11 atoms, 75 k-points): 6 s on 4 vCPUs (Intel Xeon 6975P-C).", "Our DFT code, HSE06 single point with band energies (11 atoms, 75 k-points, bands at 2 k-points): 27 s on 16 vCPUs (AMD EPYC).", "Our DFT code, r²SCAN single point with band energies (11 atoms, 128 k-points, bands at 4 k-points): 7 s on 4 vCPUs (Intel Xeon 6975P-C).", "Our DFT code, r²SCAN DFPT Γ-point phonons, permittivity and Born charges with their ground state (11 atoms, 96 k-points, further k-points of its own for the field's response): 25 s on 16 vCPUs (AMD EPYC).", "pydefect, finite-size charge corrections, 16 runs: 2 to 3 s each on 4 vCPUs, summing to 36 s.", "Its runs, timed or not, include those on the perfect crystal, and any on an element, but not those behind its hull of competing phases."]}}